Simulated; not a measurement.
{"formula": "Ag2HgSiO4", "space_group": "Fmm2", "property": "spin–orbit splittings at the band edges", "method": {"name": "r²SCAN with spin–orbit coupling", "program": "dft", "known_error": "In our tests on 11 semiconductors with no atom heavier than tellurium, r²SCAN's split-off energies were typically 5% under the measured ones (in Carrier and Wei, arXiv:cond-mat/0403409), while its gaps are usually too narrow, and its spin splittings have had only one test against measurement (Sakano et al., arXiv:1205.3005)."}, "notes": ["The bands, and so the gap, were made self-consistent with spin–orbit coupling, with no atom moved.", "The remaining notes are on the crystal's structure and ground state.", "r²SCAN puts Cu's and Ag's filled d levels too high, so such a compound's gap is typically 0.8 to 1.5 eV too narrow, and can close."], "structure": {"cell": {"a": 6.554, "b": 6.69, "c": 10.486}, "sites": [["Ag", "8b", 0.25, 0.25, 0], ["Hg", "4a", 0, 0, 0.2172], ["Si", "4a", 0, 0, 0.7628], ["O", "8c", 0, 0.1924, 0.6644], ["O", "8d", 0.2049, 0, 0.8502]], "relaxed_in": "r²SCAN", "starting_structure": "a calculated one from the Alexandria database"}, "values": {"r²SCAN_gap_without_the_coupling_eV": 0.09, "r²SCAN_gap_with_the_coupling_eV": 0.0}, "ground_state": {"method": "r²SCAN", "program": "dft", "energy_above_hull_meV_per_atom": 81, "magnetic_order": "none"}, "notes_on_the_results": {"notes": ["With the coupling any gap is under 0.05 eV in this functional, so there are no band edges to tell of.", "HSE06 with the coupling keeps a gap, of 1.09 eV."]}, "run_times": {"this_property": ["r²SCAN+SOC single point with band energies (8 atoms, 245 k-points, with a search for the band edges over many further k-points): 26 s on 16 vCPUs (AMD EPYC)."]}}